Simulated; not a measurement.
{"formula": "KPbBrF2", "space_group": "Cmcm", "property": "Bader charges", "method": {"name": "r²SCAN, with Bader's analysis of the density", "program": "our DFT code", "known_error": "In our tests on over 100 crystals, our DFT code's and VASP's mean charges of an element differed by 0.01 e in the median, and by about 0.3 e at most, in perchlorates, where our DFT code's match a calculation with all the electrons."}, "notes": ["A Bader charge is not an oxidation state: in a salt it's usually smaller, and in an alloy it also counts how the atoms share the space.", "Our own script averages the atoms' charges, and gives any maximum of the density on a bond between two like atoms of a non-metal or metalloid to those atoms.", "The values leave out spin–orbit coupling.", "The remaining notes are on the crystal's structure and ground state.", "Without spin–orbit coupling, the gap in r²SCAN of a halide of Tl or Pb is typically about 10% too narrow.", "With spin–orbit coupling a gap in r²SCAN is usually too narrow, so it needn't be nearer the real one than the gap without."], "structure": {"cell": {"a": 5.997, "b": 13.045, "c": 5.792}, "sites": [["K", "4c", 0, 0.1097, 0.25], ["Pb", "4c", 0, 0.4005, 0.25], ["Br", "4c", 0, 0.755, 0.25], ["F", "8e", 0.2777, 0, 0]], "relaxed_in": "r²SCAN", "starting_structure": "a calculated one from the Open Quantum Materials Database"}, "values": {"mean_charges_e": {"K": 0.87, "Pb": 1.49, "Br": -0.77, "F": -0.79}, "mean_basin_volumes_Å3": {"K": 19.3, "Pb": 23.6, "Br": 40.0, "F": 15.2}}, "ground_state": {"method": "r²SCAN", "program": "our DFT code", "energy_above_hull_meV_per_atom": 0, "magnetic_order": "none"}, "run_times": {"this_property": ["Our DFT code, r²SCAN single point with Bader charges (10 atoms, 200 k-points): 16 s on 4 vCPUs (AMD EPYC)."]}}